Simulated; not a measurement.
{"formula": "C9H11N3O4", "space_group": "P2_1", "property": "band gap", "method": {"name": "HSE06, without phonons or spin–orbit coupling, but for the values that name the coupling", "program": "dft", "known_error": ""}, "notes": ["Coordinates of k are in the reciprocal axes of the conventional cell."], "values": {"band_gap_eV": 2.87, "gap_type": "indirect", "valence_top_at": "Γ", "conduction_bottom_at": "zone-boundary point k = (0.5, 0, 0)", "least_direct_gap_eV": 3.23, "least_direct_gap_at": "Γ", "band_gap_with_spin_orbit_eV": 2.87}, "structure": {"cell": {"a": 3.611, "b": 13.386, "c": 9.903, "beta": 101.5}, "sites": [["C", "2a", 0.0019, -0.0033, 0.268], ["C", "2a", -0.0213, 0.3465, 0.5886], ["C", "2a", 0.0208, 0.2885, 0.4656], ["C", "2a", 0.0682, 0.4427, 0.6074], ["C", "2a", 0.2869, 0, 0.8686], ["C", "2a", 0.3673, 0.1619, 0.9726], ["C", "2a", 0.3958, 0.0352, 0.751], ["C", "2a", 0.5073, 0.6356, 0.253], ["C", "2a", 0.5218, 0.7, 0.1449], ["H", "2a", 0.0589, 0.6539, 0.6132], ["H", "2a", 0.1335, 0.8073, 0.3327], ["H", "2a", 0.0682, 0.8908, 0.9693], ["H", "2a", 0.066, 0.8675, 0.7988], ["H", "2a", 0.1788, 0.4851, 0.5306], ["H", "2a", 0.2013, 0.031, 0.0617], ["H", "2a", 0.2576, 0.1823, 0.1649], ["H", "2a", 0.4178, 0.6632, 0.3443], ["H", "2a", 0.41, 0.9842, 0.6675], ["H", "2a", 0.4533, 0.7786, 0.149], ["H", "2a", 0.4538, 0.2847, 0.0936], ["O", "2a", 0.0983, 0.6961, 0.5291], ["O", "2a", 0.0707, 0.947, 0.1685], ["O", "2a", -0.0022, 0.0916, 0.2703], ["O", "2a", 0.1558, 0.3228, 0.3709], ["N", "2a", 0.1911, 0.9032, 0.8873], ["N", "2a", 0.2831, 0.0632, 0.9754], ["N", "2a", 0.3271, 0.2168, 0.0818]], "relaxed_in": "r²SCAN+rVV10", "starting_structure": "a measured one from the Crystallography Open Database"}, "ground_state": {"method": "r²SCAN+rVV10", "program": "dft", "energy_above_hull_meV_per_atom": 163, "band_gap_eV": 2.04, "magnetic_order": "none"}, "notes_on_the_results": {"notes": ["Spin–orbit coupling doesn't change the gap in r²SCAN on this structure, and so is taken not to change HSE06's.", "The remaining notes are on the crystal's structure and ground state.", "Its volume ends 7% smaller than in the measured structure from which it began. The calculation leaves out thermal and zero-point expansion."]}, "run_times": {"this_property": ["HSE06 single point with band energies (54 atoms, 28 k-points, bands at 7 k-points): 38 s on 32 vCPUs (AMD EPYC).", "r²SCAN single point, 2 runs (54 atoms): 10 s (20 k-points) and 20 s (80 k-points) on 16 vCPUs (AMD EPYC).", "r²SCAN single point with band energies, 2 runs (54 atoms, 20 k-points): 25 s (bands at 27 k-points) and 27 s (bands at 64 k-points) on 16 vCPUs.", "r²SCAN+SOC single point with band energies (54 atoms, 20 k-points, with a search for the band edges over many further k-points): 2.0 min on 16 vCPUs (AMD EPYC).", "Together these used 74 vCPU-minutes.", "Of these, the runs added for a study of the band edges with spin–orbit coupling (methods run: r²SCAN, r²SCAN+SOC) used 54 vCPU-minutes.", "A calculation may also rest on runs that weren't added for it."]}}